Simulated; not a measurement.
{"film": "amorphous In–Ga–Zn oxide (In:Ga:Zn = 5:1:6)", "defect": "two H in an oxygen vacancy", "method": "Plane-wave PAW DFT in VASP 6.6.1, with the potentials In_d, Ga_d_GW, Zn, O and H, at 450 eV, in a periodic amorphous cell of about 72 metal atoms, made self-consistent at the one k-point (¼, ¼, ¼). Each run begins with a rough one in PBEsol, which in a charged cell gives a BRMIX warning, as it starts from neutral atoms. Every run is a single point at a structure that r²SCAN relaxed in our DFT code, in a cell that a learned potential had quenched. A defect's structure is a minimum from a search about one site. It needn't be the lowest there, nor its charge the stable one. The cell has one defect for about 100 O, and a uniform background cancels any charge. Its O are matched to the perfect film's by the least movement, which also names any vacant site, and a distance from the defect is from the nearest of that site and its H. r²SCAN and LAK are meta-GGAs, and HSE06 is a screened hybrid. A shift is a core electron's binding energy, as XPS sees it, less its element's mean in the perfect cell. An initial-state shift has no hole, and is that of the depth of r²SCAN's 1s level, for the metals too. A shift with the hole comes from the cost in total energy of taking an electron from one atom's O 1s, In 3d, Ga 2p or Zn 2p shell and out of the cell, while the valence electrons relax, without spin, and the atoms and the other core electrons are held. That cost less the 1s level's depth is set against its mean over eight O, or two atoms of that metal, drawn at random from the perfect cell, and the difference is added to the initial-state shift. A defect's cell is aligned with the perfect one on the levels of the half of the atoms that lie furthest from the defect. The atoms described are any hydroxyl's O, the nearest metal to any H on metal and, where electrons are trapped, the nearby metal or pair of metals whose spheres gain most s electrons in r²SCAN. Beside an H, those must also match the metals that hold the electrons in our DFT code. If that leaves no O or no metal, the most changed one is added, which is that within 4 Å whose 1s level the defect moves most, up or down. In, Ga and Zn count as bonded to O within 2.65, 2.35 and 2.5 Å, and to H within 2.45, 2.2 and 2.25, and H to O within 1.3.", "film's_making": "The film is modelled by 7 cubic, periodic and stoichiometric cells of 162 atoms, with no surface and no hydrogen of their own. A learned potential cooled each from a melt, at 10 K/ps from 1,900 to 700 K, at no pressure. 1 more of this film's cells was dropped for beginning to crystallise. r²SCAN relaxed the cells to zero pressure, though a cube keeps a shear stress of about 1 GPa, and aged them: it put a vacancy (neutral, and +2) or a proton at each O, or a hydride beside each metal atom, relaxed, undid that and relaxed again, and kept any form that was over 0.04 eV lower with no O–O or metal–metal bond. A wider search can still find lower ones. A sputtered or ALD film isn't made so, and its structure may differ.", "known_errors": "An initial-state shift can have the wrong sign beside a defect: in our first 450 or so defects, r²SCAN's hole added 0.4 to 1.0 eV at a hydroxyl, and took 0.3 to 1.0 eV from a metal with trapped electrons, 0.2 ± 0.1 from a hydride's metal and 0.1 ± 0.2 from an O beside a vacancy. Beside a charged defect that was alone, with no free carriers, the shifts would be roughly 0.2 eV higher for each positive charge and lower for each negative one, which can be 100% of them, and that isn't added. The few drawn atoms leave the zero of the shifts with a hole unsure by about 0.04 eV, or 8% of a shift of 0.5 eV. In five defects' cells, a cutoff of 600 eV or four k-points moved r²SCAN's shifts by at most 0.01 eV, or 2% of their mean size. Between gases, such shifts were within about 5% of those of PySCF with all electrons, though each metal had only two or three gases. No larger cell was tried, and no second code has repeated a film.", "lab_check": "Against hydroxyls' measured O 1s shifts in eight crystalline hydroxides and oxyhydroxides, r²SCAN's were 14% (0.16 eV) off on average, mostly too small, which passes our bar of 25%. LAK's and HSE06's were 12% off. In amorphous InGaZnO₄, ZnGa₂O₄ and ZnAl₂O₄, seven separations of O 1s from a metal's line, less the same in that metal's own oxide, were 92% (0.23 eV) off in r²SCAN, which misses that bar, though the sources themselves scatter by 0.1 to 0.3 eV. The shifts of metal–metal bonds in GaSe and InSe had the right sign and were 33% too small, but are too few for a test. No shift at a vacancy or a hydride was checked.", "series": "XPS shifts: pairs of H in oxygen vacancies in amorphous In–Ga–Zn oxide (In:Ga:Zn = 5:1:6)", "cell": {"name": "cell 3, site 73", "atoms_with_no_defect": "In30 Ga6 Zn36 O90", "side_Å": 12.78, "film's_density_g/cm³": 6.14}, "charge": "0", "hydrogen_is": "two H on metals", "metals_about_the_vacant_site_in_the_perfect_film": "InGaZn", "atoms_within_4_Å_of_the_defect_or_described_below,_by_their_numbers_in_this_cell,_xyz_in_Å": "the vacant site: -0.29 0.02 -0.48; H 161: 0.00 0.00 0.00; H 162: -2.22 0.43 -0.87; Ga 33: 1.32 -0.92 0.02; Zn 60: -0.28 1.65 0.41; In 22: -1.32 0.52 -2.49; In 26: -3.73 -0.53 0.27; O 154: -0.48 -1.43 -2.40; O 99: -4.35 -0.47 -1.87; O 111: -0.78 2.46 -1.46; O 94: 0.59 -2.61 0.21; O 149: -2.51 -2.25 -0.13; O 126: 1.49 2.31 0.53; O 153: 2.40 -0.45 1.49; O 101: 2.67 -0.70 -1.21; O 125: -1.49 1.85 1.85; O 74: -4.92 1.24 0.19; Zn 52: -2.13 -2.48 -2.03; O 104: 0.60 0.93 -3.41; Zn 57: -1.09 -2.88 1.12; O 147: -2.57 0.68 -4.23; O 77: -3.56 0.16 2.33; O 127: -3.96 3.02 -2.43; In 29: -5.44 1.41 -1.86; In 3: 1.22 2.69 -2.19; In 11: -2.31 3.90 -1.61; In 20: -3.95 2.28 1.67; Zn 71: -4.12 -0.47 -3.87; Zn 55: 0.40 -3.44 -1.65; O 107: -3.04 3.89 0.52; In 5: 2.72 1.63 2.19; Zn 67: -1.92 0.61 3.31; In 13: 0.98 -1.16 -4.01", "about_this_form": ["The perfect film here is a lower form of the cell, to which the search for this defect led, though the drawn atoms are the first form's."], "atoms": [{"line": "O 1s of atom 99", "is": "the most changed O within 4 Å", "neighbours_(and_how_many_O_each_metal_has)": "Zn at 2.01 Å (5 O), In at 2.12 Å (6 O), In at 2.17 Å (6 O), In at 2.23 Å (5 O)", "from_the_defect_Å": 2.52, "in_the_perfect_film": "Zn at 2.05 Å (5 O), In at 2.21 Å (6 O), In at 2.22 Å (6 O), In at 2.28 Å (5 O)", "moved_from_there_Å": 0.18, "initial-state_shift_in_r²SCAN_eV": -0.29, "of_which_the_change_from_the_perfect_film_eV": -0.26, "shift_with_the_hole_eV": {"r²SCAN": -0.39, "LAK": -0.41, "HSE06": -0.37}}, {"line": "Ga 2p of atom 33", "is": "the nearest metal to an H on metal", "neighbours": "O at 1.83, 1.86 and 1.89 Å; H at 1.61 Å; nearest metal In at 3.02 Å", "from_the_defect_Å": 1.61, "in_the_perfect_film": "O at 1.83, 1.87, 1.87 and 1.90 Å; nearest metal In at 3.06 Å", "moved_from_there_Å": 0.2, "initial-state_shift_in_r²SCAN_eV": 0.24, "of_which_the_change_from_the_perfect_film_eV": 0.37, "shift_with_the_hole_eV": {"r²SCAN": 0.08, "LAK": 0.06, "HSE06": 0.08}}, {"line": "In 3d of atom 22", "is": "the nearest metal to an H on metal", "neighbours": "O at 2.12, 2.15, 2.17 and 2.26 Å; H at 1.85 Å; nearest metal Zn at 3.14 Å", "from_the_defect_Å": 1.85, "in_the_perfect_film": "O at 2.11, 2.14, 2.20, 2.21 and 2.22 Å; nearest metal Zn at 3.17 Å", "moved_from_there_Å": 0.27, "initial-state_shift_in_r²SCAN_eV": 0.38, "of_which_the_change_from_the_perfect_film_eV": 0.02, "shift_with_the_hole_eV": {"r²SCAN": 0.11, "LAK": 0.13, "HSE06": 0.13}}], "other_atoms_within_4_Å": {"columns": "the atom (and its neighbours), its distance from the defect in Å, its initial-state shift in r²SCAN, and the change in that from the perfect film, in eV", "rows": ["Zn 60 (3 O and 1 H, was 4 O) 1.72 0.61 0.65", "In 26 (5 O and 1 H, was 5 O) 2.13 -0.15 -0.18", "O 154 (In2Zn2) 2.40 -0.43 0.06", "O 111 (In3Zn) 2.56 0.71 0.04", "O 94 (InGaZn2) 2.68 0.36 0.13", "O 149 (InZn3) 2.79 0.13 -0.09", "O 126 (In2Zn, was In3Zn) 2.80 -0.64 -0.16", "O 153 (In2GaZn) 2.86 0.16 0.04", "O 101 (In2Ga) 3.01 -0.23 -0.12", "O 125 (In2Zn2) 3.01 0.13 -0.05", "O 74 (In3) 3.02 -0.44 -0.17", "Zn 52 (4 O) 3.14 0.04 -0.08", "O 104 (In3Zn) 3.19 0.07 -0.01", "Zn 57 (4 O) 3.28 0.43 0.00", "O 147 (In2Zn2) 3.38 0.43 0.04", "O 77 (In2Zn2) 3.48 -0.05 -0.12", "O 127 (In3Zn) 3.49 -0.13 -0.01", "In 29 (6 O) 3.51 -0.38 -0.17", "In 3 (5 O, was 6 O) 3.51 -0.12 -0.13", "In 11 (5 O) 3.55 0.36 0.01", "In 20 (6 O) 3.59 0.21 0.06", "Zn 71 (5 O) 3.66 -0.03 0.00", "Zn 55 (5 O) 3.71 0.04 0.10", "O 107 (In4) 3.82 0.34 0.07", "In 5 (6 O) 3.86 -0.51 -0.16", "Zn 67 (4 O) 3.88 0.46 0.06", "In 13 (6 O) 3.93 0.09 -0.23"]}, "initial-state_shifts_in_r²SCAN_of_the_cell's_89_O": {"mean_change_from_the_perfect_film_of_the_15_within_4_Å_eV": -0.04, "greatest_eV": {"here": 0.92, "at_the_same_sites_in_the_perfect_film": 0.92}, "number_over_+0.8_eV": {"here": 2, "at_the_same_sites_in_the_perfect_film": 2}}, "mean_seconds_for_one_hole_on_16_vCPUs,_with_the_last_two_starting_from_r²SCAN's_orbitals": {"the start in PBEsol": 243, "r²SCAN": 423, "LAK": 478, "HSE06": 2541}, "run_times": ["r²SCAN ground state, with core levels and field gradients, in VASP, 2 runs (162 to 163 atoms): 581 to 601 s each on 16 vCPUs (Intel Xeon).", "single points with a core hole in r²SCAN, then LAK, then HSE06, in VASP, 3 runs (163 atoms): 3,262 to 3,900 s each on 16 vCPUs (AMD EPYC).", "LAK ground state, with core levels and field gradients, in VASP (163 atoms): 843 s on 16 vCPUs (AMD EPYC).", "HSE06 ground state, with core levels and field gradients, in VASP (163 atoms): 1,907 s on 16 vCPUs (Intel Xeon)."]}